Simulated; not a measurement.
{"material": "amorphous Si₆₅Na₃₅ oxide", "nominal_atomic_percent": {"Na": 14.14, "O": 59.6, "Si": 26.26}, "how_its_cells_were_made": "The learned potential PET-MAD-S 1.6 cooled 6 melts of about 99 atoms (starting temperature 3800 to 4200 K) at 84 to 93 K/ps, with its pressure corrected to DFT's, to 45% of their starting temperature, and then to 300 K in a few ps. VASP, in r²SCAN+rVV10 without spin, then relaxed each glass's atoms and volume at 0 K. Springs kept the hot anions from pairing. So fast a quench leaves more disorder than a real glass has, and the composition may really crystallise or unmix.", "cells": 6, "density": {"method": "The volume that VASP's r²SCAN+rVV10 gave after the learned potential's quench.", "known_error": "It was 4% from the measured density (root mean square) in 45 oxide glasses and dense films.", "g_per_cm3": 2.34}, "thermal_conductivity": {"method": "Calculated by the harmonic theory of Allen and Feldman, in r²SCAN+rVV10 without spin, by our plane-wave PAW DFT code. That relaxed each cell's atoms again at its volume, to 0.003 eV/Å, and found its force constants by perturbation theory, at 500 eV and Γ. They were interpolated to 4×4×4 wavevectors, with the long-ranged forces of the Born charges. A mode's diffusivity sums its couplings to the others by the heat flux, and we gave that sum's delta function a Gaussian's standard deviation of 1.3 meV, which is four spacings of the lower half of the modes. The modes have Bose–Einstein statistics, and the structure is frozen at every temperature. Anharmonicity, the long free paths of sound waves, any electrons' heat and a film's interfaces are left out.", "known_error": "It usually reads low, and it failed its check on films. For about 55 bulk oxide glasses at room temperature, it gave a median 0.8 of the measured value, and 0.65 to 1.1 for eight in ten. About a quarter of those were measured as diffusivities, which we multiplied by our own heat capacities. For 19 oxide and nitride films the median was 0.8 too, but that range was 0.5 to 1.6, and it predicted the changes between one laboratory's films no better than assuming none. In–Zn and In–Ga–Zn oxides read 0.45 to 0.75, and no oxide of Hf or Zr could be checked. Other temperatures are nearly unchecked, and the cold values can be much lower still, as Si₃N₄'s was at 100 K.", "numerical_tests": "In tests on three to fourteen oxide cells each, other k-points, a higher cutoff or HSE06 moved the value at 300 K by under 2%. Twice the atoms moved Al₂O₃'s by 2%, and SiO₂'s by −1 ± 8%. VASP's force constants, with our own sum, agreed within 3% in two cells.", "cautions": ["Some of these results are doubtful; see the notes after them."], "at_300_k_w_per_m_k": 0.8, "its_standard_error_over_the_cells": 0.03, "by_cell_at_300_k_w_per_m_k": {"1": 0.812, "2": 0.827, "3": 0.818, "4": 0.893, "5": 0.725, "6": 0.727}, "thermal_diffusivity_at_300_k_mm2_per_s": 0.425, "by_temperature_w_per_m_k": {"100 K": 0.435, "150 K": 0.581, "200 K": 0.679, "250 K": 0.748, "300 K": 0.8, "400 K": 0.872, "500 K": 0.918, "600 K": 0.948}, "notes_on_the_results": {"cautions": ["In cells 4 and 5, some interpolated modes away from Γ are imaginary, and are left out."]}}, "minimum_thermal_conductivity": {"method": "Cahill and Pohl's formula, for comparison, with the speeds of sound from Voigt's averages of VASP's r²SCAN+rVV10 elastic constants. For those a learned potential proposed how the ions follow a strain.", "known_error": "For about 75 oxides and nitrides, the value at 300 K was a median 1.0 times the measured one, and 0.7 to 1.6 for eight in ten. Such cells' Young's moduli average about a fifth under the measured ones, so the speeds are probably a tenth low.", "longitudinal_and_transverse_speeds_km_per_s": [5.06, 2.98], "at_300_k_w_per_m_k": 0.93, "at_high_temperature_w_per_m_k": 1.0}, "thermodynamics": {"method": "Our harmonic sums over the same r²SCAN+rVV10 modes of our DFT code, at constant volume.", "known_error": "They weren't checked against measurements. They leave out anharmonicity, expansion, the glass transition and the configurational entropy.", "heat_capacity_j_per_g_k": {"100 K": 0.341, "150 K": 0.5, "200 K": 0.624, "250 K": 0.723, "300 K": 0.805, "400 K": 0.927, "500 K": 1.01, "600 K": 1.06}, "vibrational_entropy_at_300_k_j_per_k_and_mole_of_atoms": 17.4, "zero_point_energy_mev_per_atom": 91.4}, "vibrations": {"method": "Our sums over the same harmonic r²SCAN+rVV10 modes and Allen–Feldman diffusivities of our DFT code, with the cells pooled. A participation ratio is 1 where all atoms share a mode's energy equally.", "known_error": "They weren't checked against measurements. In four cells of various glasses, VASP's wavenumbers agreed within about 5 cm⁻¹ (root mean square). So small a cell describes the lowest band poorly, and overstates a localised mode's participation ratio.", "columns": ["per cent of the modes", "their mean diffusivity in mm²/s", "per cent of the conductivity at 300 K", "their mean participation ratio at Γ", "per cent of the infrared intensity at Γ, by the Born charges of every cell"], "by_wavenumber_per_cm": {"0 to 100": [8.9, 0.707, 22.5, 0.31, 0.6], "100 to 200": [16.0, 0.527, 29.1, 0.34, 2.0], "200 to 300": [13.8, 0.443, 19.7, 0.39, 2.5], "300 to 400": [12.3, 0.343, 12.1, 0.43, 4.2], "400 to 500": [11.4, 0.305, 8.7, 0.44, 11.2], "500 to 600": [4.6, 0.191, 1.9, 0.35, 2.2], "600 to 700": [4.3, 0.242, 1.8, 0.32, 3.1], "700 to 800": [6.0, 0.222, 1.8, 0.24, 5.2], "800 to 900": [3.0, 0.102, 0.4, 0.17, 3.0], "900 to 1000": [4.3, 0.093, 0.3, 0.1, 21.8], "1000 to 1100": [8.3, 0.201, 1.0, 0.22, 29.7], "1100 to 1200": [6.2, 0.258, 0.7, 0.19, 12.4], "1200 to 1300": [0.9, 0.186, 0.1, 0.05, 2.1]}}, "dielectric_response": {"method": "Perturbation theory in r²SCAN+rVV10 by our DFT code, on a shifted 2×2×2 mesh, with the ions' part from the harmonic modes at Γ. One soft mode can dominate that part in a cell, so these are medians over every cell.", "known_error": "These weren't themselves checked against measurements. In 356 oxide cells both constants were a median 2% above those of a method in VASP, whose static constant erred by about 25% against measured oxides. That one was 1.6 to 1.8 times too high for five of nine films with much La or Zr, and only 0.4 to 0.6 of the four highest measured constants, those of Nb₂O₅, SrTa₂O₆, LaLuO₃ and a bismuth borate.", "electronic_dielectric_constant": 2.2, "static_dielectric_constant": 5.81, "mean_born_charges_e": {"Na": 1.07, "O": -1.6, "Si": 3.05}}, "run_times": ["r²SCAN+rVV10 relaxation, perturbation theory with a field and Allen–Feldman sums in our DFT code, 6 runs (99 atoms): 389 to 462 s each on 16 vCPUs (AMD EPYC)."]}